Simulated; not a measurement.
{"formula": "LiMnAs", "space_group": "P4/nmm", "property": "refractive index and optical absorption", "method": {"name": "r²SCAN by independent particles, moved to HSE06's gap, without excitons, local fields, phonons or spin–orbit coupling", "program": "dft", "known_error": "We have no test on magnets, and in our tests on 54 other crystals with direct gaps over 1.2 eV, it missed the refractive index measured below the gap by 3% on average."}, "notes": ["In a magnet one shift for all transitions is crude, and those within an ion's own shell, which colour many such crystals, are missing.", "The onsets share the error of HSE06's gap. We have no test on such magnets, and in our tests on 44 magnetic insulators of 3d metals HSE06 missed the measured gap by 0.7 eV on average.", "The remaining notes are on the crystal's structure and ground state.", "r²SCAN can choose the wrong magnetic order, or give one to a crystal that really has none."], "caution": "Some of these results are doubtful; see the notes after them.", "structure": {"origin_choice": 2, "cell": {"a": 4.218, "c": 6.122}, "sites": [["Li", "2a", 0.75, 0.25, 0], ["Mn", "2b", 0.75, 0.25, 0.5], ["As", "2c", 0.25, 0.25, 0.2617]], "relaxed_in": "r²SCAN", "starting_structure": "a measured one from the Crystallography Open Database"}, "values": {"refractive_index_at_long_wavelengths": 2.91, "electronic_permittivity": 8.44, "refractive_index_at_589_nm": 3.49, "refractive_index_at_589_nm_by_polarisation": {"across c": 3.62, "along c": 3.23}, "birefringence_at_long_wavelengths": 0.202, "birefringence_at_589_nm": 0.389, "abbe_number": null, "onset_of_direct_absorption_at_1_per_μm_eV": 2.12, "onset_above_band_gap_eV": 0.71, "onset_of_direct_absorption_at_10_per_μm_eV": 2.47, "direct_absorption_at_589_nm_per_μm": 0.8, "efficiency_of_an_ideal_solar_cell_0.5_μm_thick_by_direct_absorption_percent": 12.9}, "ground_state": {"method": "r²SCAN", "program": "dft", "energy_above_hull_meV_per_atom": 0, "magnetic_order": "antiferromagnetic"}, "notes_on_the_results": {"notes": ["Every transition is moved up by 0.45 eV, which makes the least direct gap 1.94 eV, as in HSE06. The band gap in HSE06 is 1.41 eV, and without phonons nothing is absorbed between the two.", "The transition across r²SCAN's least direct gap is weak: its Kane energy 2|p|²/m is 0.05 eV, as a mean over polarisations (0.08 across c and 0.00 along c). Several states lie at each end, and the Kane energy is summed over those at one end. The first transition at that point whose mean Kane energy is 1 eV or more lies 0.56 eV higher.", "Some polarisation reaches 1 per μm at 2.10 eV, and at 2.20 eV all of them do, a spread of 0.10 eV. By axis, it is first reached at 2.10 eV across c and 2.20 eV along c.", "Up to 9 eV, the mean ε₂, smoothed, has peaks of 11 at 3.3 eV and 10 at 6.4 eV.", "Light of 589 nm lies above the direct gap, so the index there is the real part of a complex one, which we haven't tested and which can change fast with the wavelength. The mean index rises by 0.7707 from 656 to 486 nm, for an Abbe number of 3.2, which doesn't count, since the crystal absorbs at or near those wavelengths.", "Sunlight (AM1.5G) offers 32.4 mA/cm² above the band gap of 1.41 eV, of which a film 500 nm thick on a mirror, with no reflection at its front, absorbs 12.8 by direct transitions. With only the radiative loss of a perfect absorber with that gap, a film's efficiency would be 12.9%. With so indirect a gap a real film also absorbs with a phonon's help, as silicon does, and could be far more efficient.", "The remaining notes are on the crystal's structure and ground state.", "Without a U, the gap in r²SCAN of a compound with moments on an open d shell can be several times too narrow."]}, "run_times": {"this_property": ["HSE06 single point with band energies (12 atoms, 36 k-points, bands at 3 k-points, spin-polarised): 29 s on 16 vCPUs (AMD EPYC).", "r²SCAN single point with independent-particle optics, 2 runs (12 atoms, 243 k-points, spin-polarised): 26 s (1 k-point for the optics, 37 empty bands) and 8.4 min (64 empty bands) on 4 vCPUs (AMD EPYC).", "Together these used 43 vCPU-minutes."]}}